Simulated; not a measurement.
{"material": "amorphous B₄₄Ge₃₆Si₂₀ oxide", "nominal_atomic_percent": {"B": 15.83, "Ge": 12.95, "O": 64.03, "Si": 7.19}, "how_its_cells_were_made": "The learned potential PET-MAD-S 1.6 cooled 6 melts of about 100 atoms (starting temperature 3400 to 4000 K) at 94 to 110 K/ps, with its pressure corrected to DFT's, to 45% of their starting temperature, and then to 300 K in a few ps. VASP, in r²SCAN+rVV10 without spin, then relaxed each glass's atoms and volume at 0 K. Springs kept the hot anions from pairing. So fast a quench leaves more disorder than a real glass has, and the composition may really crystallise or unmix.", "cell": "Number 4 of 6. One cell's values scatter about the glass's.", "atoms_in_the_cell": {"B": 16, "Ge": 13, "O": 66, "Si": 8}, "structure": {"method": "A learned potential's quench, last relaxed in r²SCAN+rVV10 by our DFT code.", "cubic_cell_side_angstrom": 11.434, "positions_angstrom": {"B": [[6.34, 8.77, 3.4], [10.13, 7.45, 0.54], [10.59, 8.34, 5.64], [8.39, 3.92, 2.67], [1.59, 1.92, 2.19], [9.05, 6.86, 9.79], [7.34, 2.7, 6.98], [3.78, 9.91, 8.3], [11.33, 9.54, 0.79], [7.74, 3.26, 10.82], [7.42, 5.33, 0.87], [6.25, 7.83, 1.27], [11.0, 3.44, 2.5], [7.09, 10.1, 1.59], [4.01, 5.54, 3.97], [4.6, 2.67, 9.52]], "Ge": [[2.04, 8.11, 9.59], [6.42, 6.88, 10.2], [4.08, 2.47, 0.99], [1.38, 5.5, 3.5], [5.24, 1.33, 5.63], [1.53, 5.03, 8.98], [10.56, 8.98, 8.32], [4.66, 5.11, 8.41], [9.0, 2.89, 8.36], [3.83, 9.11, 0.45], [3.87, 7.26, 6.24], [5.73, 3.41, 3.43], [3.53, 11.35, 2.65]], "O": [[1.21, 5.12, 5.19], [3.02, 4.55, 8.25], [10.8, 8.52, 0.0], [5.1, 10.31, 8.38], [7.47, 3.26, 3.43], [3.7, 1.46, 6.42], [9.45, 6.63, 11.11], [7.04, 11.08, 9.98], [3.51, 8.62, 8.77], [3.76, 6.75, 4.58], [3.03, 5.05, 3.12], [5.85, 11.15, 5.89], [11.17, 7.16, 6.0], [0.91, 3.62, 9.77], [1.78, 6.42, 9.99], [0.27, 1.1, 9.94], [0.39, 5.35, 7.7], [8.83, 3.42, 10.0], [7.51, 11.31, 1.14], [2.84, 10.86, 8.02], [8.02, 5.11, 2.05], [4.96, 6.03, 9.87], [6.45, 8.51, 9.67], [2.37, 2.68, 1.35], [9.32, 0.68, 10.88], [5.01, 6.22, 7.1], [4.98, 1.92, 4.0], [4.92, 7.77, 0.67], [6.29, 7.64, 2.67], [0.27, 2.28, 2.4], [5.16, 3.57, 1.8], [7.21, 4.39, 11.37], [5.38, 3.52, 8.69], [6.68, 10.01, 2.9], [10.38, 8.57, 4.3], [0.83, 8.76, 8.55], [4.0, 10.79, 4.24], [0.03, 10.74, 0.19], [10.17, 10.43, 9.17], [1.0, 7.18, 3.25], [2.26, 8.75, 11.2], [5.92, 8.76, 4.7], [6.87, 6.6, 0.54], [7.86, 6.28, 9.41], [7.03, 8.98, 0.82], [4.36, 3.05, 10.8], [2.25, 6.97, 6.85], [9.62, 3.36, 2.52], [4.04, 9.02, 6.25], [10.12, 7.26, 1.9], [1.7, 1.83, 7.92], [7.79, 1.68, 7.83], [2.03, 0.8, 2.85], [4.49, 0.82, 1.47], [7.17, 2.06, 11.12], [9.73, 7.57, 8.87], [4.1, 1.5, 9.05], [5.16, 4.86, 4.24], [3.35, 9.76, 1.98], [10.23, 9.23, 6.61], [8.12, 3.84, 7.14], [0.16, 4.66, 2.6], [6.33, 2.62, 6.1], [4.73, 10.25, 10.93], [0.14, 9.39, 2.11], [10.64, 2.55, 7.99]], "Si": [[10.67, 11.4, 10.38], [5.86, 10.01, 9.78], [0.52, 2.29, 8.91], [11.11, 8.06, 2.93], [0.91, 6.16, 6.4], [7.75, 0.53, 11.12], [4.96, 9.95, 5.24], [3.1, 1.04, 7.85]]}}, "density": {"method": "The volume that VASP's r²SCAN+rVV10 gave after the learned potential's quench.", "known_error": "It was 4% from the measured density (root mean square) in 45 oxide glasses and dense films.", "g_per_cm3": 2.66}, "thermal_conductivity": {"method": "Calculated by the harmonic theory of Allen and Feldman, in r²SCAN+rVV10 without spin, by our plane-wave PAW DFT code. That relaxed the cell's atoms again at its volume, to 0.003 eV/Å, and found its force constants by perturbation theory, at 500 eV and Γ. They were interpolated to 4×4×4 wavevectors, with the long-ranged forces of the Born charges. A mode's diffusivity sums its couplings to the others by the heat flux, and we gave that sum's delta function a Gaussian's standard deviation of 1.6 meV, which is four spacings of the lower half of the modes. The modes have Bose–Einstein statistics, and the structure is frozen at every temperature. Anharmonicity, the long free paths of sound waves, any electrons' heat and a film's interfaces are left out.", "known_error": "It usually reads low, and it failed its check on films. For about 55 bulk oxide glasses at room temperature, it gave a median 0.8 of the measured value, and 0.65 to 1.1 for eight in ten. About a quarter of those were measured as diffusivities, which we multiplied by our own heat capacities. For 19 oxide and nitride films the median was 0.8 too, but that range was 0.5 to 1.6, and it predicted the changes between one laboratory's films no better than assuming none. In–Zn and In–Ga–Zn oxides read 0.45 to 0.75, and no oxide of Hf or Zr could be checked. Other temperatures are nearly unchecked, and the cold values can be much lower still, as Si₃N₄'s was at 100 K.", "cautions": ["Some of these results are doubtful; see the notes after them."], "at_300_k_w_per_m_k": 0.536, "along_x_y_and_z_at_300_k_w_per_m_k": [0.482, 0.598, 0.53], "by_temperature_w_per_m_k": {"100 K": 0.33, "150 K": 0.415, "200 K": 0.468, "250 K": 0.507, "300 K": 0.536, "400 K": 0.581, "500 K": 0.611, "600 K": 0.633}, "notes_on_the_results": {"cautions": ["In this cell, some interpolated modes away from Γ are imaginary, and are left out."]}}, "dielectric_response": {"method": "Perturbation theory in r²SCAN+rVV10 by our DFT code, on a shifted 2×2×2 mesh, with the ions' part from the harmonic modes at Γ. One soft mode can dominate that part in a cell.", "known_error": "These weren't themselves checked against measurements. In 356 oxide cells both constants were a median 2% above those of a method in VASP, whose static constant erred by about 25% against measured oxides. That one was 1.6 to 1.8 times too high for five of nine films with much La or Zr, and only 0.4 to 0.6 of the four highest measured constants, those of Nb₂O₅, SrTa₂O₆, LaLuO₃ and a bismuth borate.", "electronic_dielectric_constant": 2.3, "static_dielectric_constant": 4.42, "mean_born_charges_e": {"B": 2.24, "Ge": 3.2, "O": -1.57, "Si": 3.28}}, "run_times": ["r²SCAN+rVV10 relaxation, perturbation theory with a field and Allen–Feldman sums in our DFT code (103 atoms): 626 s on 16 vCPUs (AMD EPYC)."]}